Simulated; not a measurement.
{"formula": "AuAsTe2", "space_group": "P4/mmm", "property": "optical response and colour of a metal", "method": {"name": "r²SCAN+rVV10", "program": "dft", "known_error": "In our tests on 21 metals, its reflectance near 633 nm missed the measured one by 4 percentage points in the median, but by 19 to 28 in copper, TiN and AuAl₂, and in an earlier test by 38 in VN."}, "notes": ["The spectrum is that of independent particles, without local fields or spin–orbit coupling. The free electrons' damping isn't calculated, but taken as 0.1 eV. The transitions between bands are smeared by 0.1 eV, and their lifetimes, which would smooth peaks and dips, are left out.", "A reflectance is a flat surface's at normal incidence, and the colour is that of its mirror reflection in daylight. They and ε are means over polarisations. The film is free-standing and has that mean ε, and the sunlight is AM1.5G. The sphere is far smaller than the wavelength, and a value for a range is a mean over photon energy.", "r²SCAN+rVV10 puts the filled d bands of Au too high, so any transitions from them begin too low, in a true metal by some tenths of an eV.", "The lowest plasmon is taken as the first energy at which ε₁ rises through zero with an ε₂ under 2, or under 5 if that zero is sharp. The strongest peak of energy loss can lie far higher. Over 8 eV ε₁ often grazes zero, so the plasmon can be many eV wide, and another zero could have counted. Its energy hasn't been tested against measurement."], "values": {"unscreened_plasma_energy_of_free_electrons_eV": 9.09, "polarisation_of_plasmon_and_onset": "none, as they are those of the mean ε", "lowest_plasmon_eV": 17.05, "interband_onset_eV": null, "reflectance_percent": {"450 nm": 76, "550 nm": 80, "633 nm": 77, "650 nm": 77}, "permittivity_at_633_nm": {"ε1": -21, "ε2": 19}, "interband_ε2": {"0.5 eV": 110, "0.75 eV": 80, "1 eV": 35, "1.25 eV": 19, "1.5 eV": 10, "2 eV": 18, "3 eV": 9.1, "5 eV": 3.3}, "plasmonic_quality_−ε1/ε2_at_633_nm": 1.1, "colour_CIELAB": {"L*": 91, "a*": -2, "b*": 2, "C*": 3}, "sunlight_absorbed_by_an_opaque_piece_percent": 14, "daylight_through_a_10_nm_film_percent": 19, "width_of_hyperbolic_range_eV": 0.0, "absorption_of_a_small_sphere_in_water_um2_per_um3": {"400 to 700 nm": 9.9, "700 to 1350 nm": 1.0}, "mean_interband_ε2_from_800_to_2500_nm": 47}, "structure": {"cell": {"a": 4.098, "c": 5.759}, "sites": [["Au", "1a", 0, 0, 0], ["As", "1d", 0.5, 0.5, 0.5], ["Te", "1b", 0, 0, 0.5], ["Te", "1c", 0.5, 0.5, 0]], "relaxed_in": "r²SCAN+rVV10", "starting_structure": "a calculated one from the Alexandria database"}, "ground_state": {"method": "r²SCAN+rVV10", "program": "dft", "energy_above_hull_meV_per_atom": 80, "magnetic_order": "none"}, "notes_on_the_results": {"notes": ["With the transitions between bands, the lowest plasmon lies at 17.05 eV, where the mean ε₁ rises through zero and ε₂, with the free electrons' part, is 0.62.", "Up to 8 eV, the mean ε₂ of the transitions between bands has local peaks of 18 at 2.0 eV and 3.8 at 7.1 eV. It is already over 1 at 0.3 eV, the lowest energy that is looked at, so no onset is given. A clear window, in which it stays under 1 just above the plasmon, is looked for only where the plasmon lies under 5 eV.", "At 633 nm, depending on the polarisation, it reflects 79% across c and 74% along c, a contrast of 5 points.", "The absorption of a small sphere of it in water has no strong, clear peak between 0.5 and 5 eV, but rises to 161 μm² per μm³ by 5 eV. The sphere's plasmon needs ε₁ near −3.5 and a small ε₂.", "From 6.57 eV to 6.74 eV, ε₁ is negative for one polarisation and positive for another. But to count as hyperbolic it has to be larger in size than ε₂ in both, and no such range is 0.05 eV wide. Within that stretch it comes nearest at 6.64 eV, where ε is 0.12 + 3.5i across c and −1.6 + 2.9i along c."]}, "run_times": {"this_property": ["r²SCAN+rVV10 single point with independent-particle optics (4 atoms, 640 k-points, 320-point k-mesh for the optics, 62 bands, k·p interpolation between the k-points): 53 s on 4 vCPUs (Intel Xeon)."]}}